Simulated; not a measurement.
{"formula": "C11H7Cl3N2O", "space_group": "P-1", "property": "electric field gradients and quadrupole couplings", "method": {"name": "r²SCAN+rVV10", "program": "dft", "known_error": "In our tests on 74 crystals, 83 quadrupole couplings of various elements lay typically 10% from the measured ones, and within 25% four times in five, though small ones can be far off."}, "notes": ["The gradients are for atoms at rest. Vzz is the tensor's principal value of largest size. A coupling is the size of eQVzz/h, for the isotope's tabulated quadrupole moment Q (Stone, IAEA, INDC(NDS)-0833, 2021). A site's number counts its element's sites in the structure's order.", "Our tests had no ²H, and no ¹⁴N in a molecule. Where water or a CH₃, NH₃ or NH₄ group turns, a measured coupling is an average, and can be far smaller.", "The remaining notes are on the crystal's structure and ground state.", "In a crystal of molecules, the gap in r²SCAN+rVV10 was typically 35 to 45% narrower than by G₀W₀ in our tests."], "caution": "Some of these results are doubtful; see the notes after them.", "values": {"sites": {"C1": {"Vzz_1e21_V_per_m2": 2.08, "asymmetry": 0.29}, "C2": {"Vzz_1e21_V_per_m2": -2.89, "asymmetry": 0.98}, "C3": {"Vzz_1e21_V_per_m2": 2.12, "asymmetry": 0.64}, "C4": {"Vzz_1e21_V_per_m2": 2.75, "asymmetry": 0.94}, "C5": {"Vzz_1e21_V_per_m2": 2.84, "asymmetry": 0.46}, "C6": {"Vzz_1e21_V_per_m2": 3.01, "asymmetry": 0.86}, "C7": {"Vzz_1e21_V_per_m2": -3.64, "asymmetry": 0.03}, "C8": {"Vzz_1e21_V_per_m2": -2.34, "asymmetry": 0.16}, "C9": {"Vzz_1e21_V_per_m2": 2.78, "asymmetry": 0.45}, "C10": {"Vzz_1e21_V_per_m2": -2.75, "asymmetry": 0.58}, "C11": {"Vzz_1e21_V_per_m2": 2.98, "asymmetry": 0.64}, "H1": {"Vzz_1e21_V_per_m2": 2.8, "asymmetry": 0.05, "isotope": "2H", "quadrupole_coupling_size_MHz": 0.194, "highest_NQR_line_MHz": 0.148}, "H2": {"Vzz_1e21_V_per_m2": 2.86, "asymmetry": 0.08, "isotope": "2H", "quadrupole_coupling_size_MHz": 0.197, "highest_NQR_line_MHz": 0.152}, "H3": {"Vzz_1e21_V_per_m2": 2.86, "asymmetry": 0.06, "isotope": "2H", "quadrupole_coupling_size_MHz": 0.197, "highest_NQR_line_MHz": 0.151}, "H4": {"Vzz_1e21_V_per_m2": 2.84, "asymmetry": 0.04, "isotope": "2H", "quadrupole_coupling_size_MHz": 0.196, "highest_NQR_line_MHz": 0.149}, "H5": {"Vzz_1e21_V_per_m2": 2.86, "asymmetry": 0.05, "isotope": "2H", "quadrupole_coupling_size_MHz": 0.198, "highest_NQR_line_MHz": 0.151}, "H6": {"Vzz_1e21_V_per_m2": 2.89, "asymmetry": 0.04, "isotope": "2H", "quadrupole_coupling_size_MHz": 0.2, "highest_NQR_line_MHz": 0.152}, "H7": {"Vzz_1e21_V_per_m2": 3.39, "asymmetry": 0.22, "isotope": "2H", "quadrupole_coupling_size_MHz": 0.234, "highest_NQR_line_MHz": 0.188}, "O": {"Vzz_1e21_V_per_m2": -14.5, "asymmetry": 0.21, "isotope": "17O", "quadrupole_coupling_size_MHz": 8.95, "highest_NQR_line_MHz": 2.66}, "N1": {"Vzz_1e21_V_per_m2": -7.87, "asymmetry": 0.31, "isotope": "14N", "quadrupole_coupling_size_MHz": 3.89, "highest_NQR_line_MHz": 3.22}, "N2": {"Vzz_1e21_V_per_m2": -7.44, "asymmetry": 0.31, "isotope": "14N", "quadrupole_coupling_size_MHz": 3.68, "highest_NQR_line_MHz": 3.04}, "Cl1": {"Vzz_1e21_V_per_m2": 36.3, "asymmetry": 0.14, "Vzz_axis": "towards a neighbouring C", "isotope": "35Cl", "quadrupole_coupling_size_MHz": 71.8, "highest_NQR_line_MHz": 36.0}, "Cl2": {"Vzz_1e21_V_per_m2": 35.4, "asymmetry": 0.07, "Vzz_axis": "towards a neighbouring C", "isotope": "35Cl", "quadrupole_coupling_size_MHz": 70.0, "highest_NQR_line_MHz": 35.0}, "Cl3": {"Vzz_1e21_V_per_m2": 36.7, "asymmetry": 0.13, "Vzz_axis": "towards a neighbouring C", "isotope": "35Cl", "quadrupole_coupling_size_MHz": 72.5, "highest_NQR_line_MHz": 36.3}}}, "structure": {"cell": {"a": 5.836, "b": 7.299, "c": 13.678, "alpha": 77.51, "beta": 84.45, "gamma": 83.94}, "sites": [["C", "2i", 0.0092, 0.3239, 0.1282], ["C", "2i", 0.063, -0.0004, 0.8556], ["C", "2i", 0.1168, 0.943, 0.2066], ["C", "2i", 0.1163, 0.8093, 0.8963], ["C", "2i", 0.1392, 0.3305, 0.58], ["C", "2i", 0.185, 0.2668, 0.1917], ["C", "2i", 0.215, 0.9759, 0.5888], ["C", "2i", 0.2437, 0.0755, 0.2317], ["C", "2i", 0.2988, 0.3035, 0.4934], ["C", "2i", 0.304, 0.1498, 0.5897], ["C", "2i", 0.4955, 0.8552, 0.3484], ["H", "2i", 0.0416, 0.6875, 0.4224], ["H", "2i", 0.0315, 0.5277, 0.9017], ["H", "2i", 0.1571, 0.7952, 0.2366], ["H", "2i", 0.18, 0.4259, 0.6252], ["H", "2i", 0.2249, 0.2665, 0.4316], ["H", "2i", 0.4525, 0.3785, 0.4759], ["H", "2i", 0.5068, 0.1393, 0.3025], ["O", "2i", 0.4096, 0.7102, 0.3478], ["N", "2i", 0.1539, 0.8294, 0.5901], ["N", "2i", 0.423, 0.0288, 0.2953], ["Cl", "2i", 0.2228, 0.1685, 0.8799], ["Cl", "2i", 0.331, 0.4356, 0.2251], ["Cl", "2i", 0.3306, 0.7355, 0.9776]], "relaxed_in": "r²SCAN+rVV10", "starting_structure": "a measured one from the Crystallography Open Database"}, "ground_state": {"method": "r²SCAN+rVV10", "program": "dft", "energy_above_hull_meV_per_atom": 330, "magnetic_order": "none"}, "notes_on_the_results": {"notes": ["By Löwdin's projections, Cl1's p orbital along the axis of Vzz holds 1.26 electrons, and the two across it 1.94 each on average; Cl2's p orbital along the axis of Vzz holds 1.26 electrons, and the two across it 1.92 each on average; Cl3's p orbital along the axis of Vzz holds 1.25 electrons, and the two across it 1.93 each on average. These counts move charge from anions to cations, so they compare only between sites with like neighbours, and to about 0.03 electron. In our tests such counts followed large changes of a gradient, but not always those of about 10%.", "Where the asymmetry is near 1, Vzz's sign and axis say little.", "The remaining notes are on the crystal's structure and ground state.", "Its volume ends 7% smaller than in the measured structure from which it began. The calculation leaves out thermal and zero-point expansion."]}, "run_times": {"this_property": ["r²SCAN+rVV10 single point with electric field gradients (48 atoms, 80 k-points): 26 s on 16 vCPUs (AMD EPYC).", "r²SCAN+rVV10 single point (48 atoms, 80 k-points): 73 s on 16 vCPUs (AMD EPYC).", "Together these used 26 vCPU-minutes."]}}